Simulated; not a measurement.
{"formula": "NdRhGe2", "space_group": "Cmcm", "property": "orbital make-up of the electronic states", "method": {"name": "r²SCAN, with Löwdin's projections of the states", "program": "our DFT code", "known_error": "In our tests on 61 crystals, our DFT code and VASP agreed within 0.05 eV on a centre and 1 point on a share nine times in ten, but another choice of orbitals often changes a share by 10 to 60% of itself, and typically moves a centre by 0.1 eV, or by 0.3 for an early metal's d and 0.7 for a metal's p."}, "notes": ["Our DFT code projects the states on free atoms' orbitals, made orthogonal by Löwdin's method, and our own script averages over energy, so counts and shares are approximate.", "A shell's centre is the mean energy of the middle 80% of its filled states, over all its element's atoms, and its marks are the means around their 10% and 90% points. Its count includes its share of the bonds, so a formally empty shell has one too.", "Energies are from the Fermi level, and states are counted down to −12 eV, or −17 for Nd 5d, Ge 4s and Ge 4p. A shell may have gaps between its marks, so its centre is a mean and needn't be a level. Weight in a distant band can pull a mark far out, and the centre too.", "Densities of states are of both spins, and are converged to about 5%, except beside narrow peaks and in dips. Those at the Fermi level are averaged over about 0.1 eV, so beside a steep edge they take in its tail.", "The rest of the states lies in shells that aren't named, such as most elements' outer s, or in no orbital, as between the atoms. Most metals' empty p shells aren't projected on, so their neighbours' counts and shares take in part of that weight.", "The d shell of Nd is wide enough to take in part of the neighbours' states, so its weight in the filled states and at the Fermi level can be too high.", "The remaining notes are on the crystal's structure and ground state.", "Nd is calculated as trivalent, with its 4f electrons held in the core, so their moment and levels are left out. Its PAW file is pslibrary's, regenerated with an added f projector that was set by agreement with VASP."], "caution": "The crystal's structure or ground state is in some doubt; see the notes after the results.", "structure": {"cell": {"a": 4.329, "b": 17.004, "c": 4.347}, "sites": [["Nd", "4c", 0, 0.1077, 0.25], ["Rh", "4c", 0, 0.3194, 0.25], ["Ge", "4c", 0, 0.4598, 0.25], ["Ge", "4c", 0, 0.7493, 0.25]], "relaxed_in": "r²SCAN", "starting_structure": "a calculated one from the Materials Project"}, "values": {"filled_shells": {"Nd 5d": {"electrons_per_atom": 2.1, "centre_eV": -2.39, "lower_mark_eV": -7.8, "upper_mark_eV": -0.3}, "Rh 4d": {"electrons_per_atom": 8.4, "centre_eV": -2.88, "lower_mark_eV": -5.0, "upper_mark_eV": -1.1}, "Ge 4s": {"electrons_per_atom": 1.4, "centre_eV": -9.02, "lower_mark_eV": -10.7, "upper_mark_eV": -4.5}, "Ge 4p": {"electrons_per_atom": 2.7, "centre_eV": -3.2, "lower_mark_eV": -6.6, "upper_mark_eV": -0.7}}, "states_at_the_fermi_level_per_eV_per_atom": 0.45, "mean_states_per_eV_per_atom_in_ranges_from_the_fermi_level": {"−1.5 to 0 eV": 0.6, "−0.3 to 0 eV": 0.48, "0 to 0.3 eV": 0.42, "0 to 1.5 eV": 0.34}, "shares_at_the_fermi_level_percent": {"Ge 4p": 34, "Nd 5d": 33, "Rh 4d": 22, "Ge 4s": 5, "the rest": 5}, "states_at_the_fermi_level_per_eV_per_atom_of_its_element": {"Nd 5d": 0.6, "Rh 4d": 0.4, "Ge 4s": 0.048, "Ge 4p": 0.3}}, "ground_state": {"method": "r²SCAN", "program": "our DFT code", "energy_above_hull_meV_per_atom": 0, "magnetic_order_without_4f_moments": "none"}, "notes_on_the_results": {"notes": ["Within 1.5 eV of the Fermi level the density of states, per eV and atom and averaged over about 0.1 eV, is highest (0.76) at the lower end of that range. Within 1.5 eV of the Fermi level it is lowest (0.28) at +1.35 eV.", "The remaining notes are on the crystal's structure and ground state.", "Learned potentials relaxed some other structures of this formula and put them higher, and DFT didn't calculate them, so one may still be lower."]}, "run_times": {"this_property": ["Our DFT code, r²SCAN single point with density of states (8 atoms, 648 k-points, 3,840-point k-mesh for the density of states): 37 s on 16 vCPUs (AMD EPYC)."]}}